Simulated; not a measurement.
{"material": "amorphous Ti₆₅Zr₂₇Si₈ oxide", "family": "amorphous high-κ oxides", "design": {"base": "Ti", "second": "Zr", "second_percent": 27, "third": "Si", "third_percent": 8, "fourth": null, "fourth_percent": 0, "nitrogen": 0}, "nominal_atomic_percent": {"O": 66.67, "Si": 2.67, "Ti": 21.67, "Zr": 9.0}, "method": "One cell of this glass, which learned potentials quenched from the melt and DFT then relaxed. One cell's values scatter about the glass's. Springs kept the hot anions from pairing. So fast a quench leaves more disorder than a real glass has, and the composition may really crystallise or unmix. VASP then calculated the cells in r²SCAN+rVV10 at one k-point, without spin. A learned potential proposes how the ions follow a strain or a field, and directions in which it slides are pinned. That can leave one cell's modulus a fifth too high. The moduli are Voigt's averages, an upper bound. Neighbours are counted within 1.32 times the cation's usual distance to its three nearest anions, and their means are over the cations. The mean bond length averages each kind of bond's median. The formation energy is from the elements' crystals and molecules, with no correction. The electrons' responses are plain r²SCAN's. The spectrum is of independent electrons on a finer mesh, with the empty bands raised by HSE06's shift. Tauc's line is fitted where α is 30,000 to 200,000 per cm, and no gap is given where it ends well below the cells' lowest transitions. The index is at 633 nm, from ε∞ in a finite field, with that spectrum's dispersion.", "check_against_measurements": {"summary": "Against measurements on dense films and bulk glasses of oxides and oxynitrides, this method's mean error, and its root-mean-square error in a change, were: density 1% low and 5% (45 cases); Young's modulus 18% low and 21% (29 cases); index 1% high and 3% (34 cases); dielectric constant κ 3% low and 37% (76 cases); Tauc gap 13% low and 23% (31 cases, and 1 with no value). Over amorphous materials of all sorts, they were 1% high and 2% for 50 bond lengths, and 1% high and 13% for 53 coordination numbers. No formation energy or thermal conductivity was compared.", "properties": {"density": {"bar": "met", "least_change_taken_as_resolved": "12%"}, "Young's modulus": {"bar": "missed, with an error in a change of 21% (23% among films), against a bar of 11% and 64% for predicting no change", "least_change_taken_as_resolved": "26%"}, "refractive index": {"bar": "missed, with an error in a change of 4.1% among films, against a bar of 3.5% and 19% for predicting no change", "least_change_taken_as_resolved": "7%"}, "dielectric constant κ": {"bar": "missed, with an error in a change of 37% (45% among films), against a bar of 15% and 90% for predicting no change", "least_change_taken_as_resolved": "57%"}, "Tauc gap": {"bar": "missed, with an error in a change of 23%, against a bar of 9% and 39% for predicting no change", "least_change_taken_as_resolved": "26%"}, "mean bond length": {"bar": "missed, with an error in a change of 2.7% among films, against a bar of 2% and 22% for predicting no change", "least_change_taken_as_resolved": "4%"}, "mean coordination number": {"bar": "missed, with an error in a change of 13% (15% among films), against a bar of 10% and 69% for predicting no change", "least_change_taken_as_resolved": "17%"}}}, "atoms_in_the_cell": {"O": 66, "Si": 2, "Ti": 22, "Zr": 9}, "density_g_per_cm3": 4.451, "youngs_modulus_gpa": 110.862, "mean_coordination": 5.848, "mean_bond_length_angstrom": 1.997, "formation_energy_ev_per_atom": -3.353, "static_dielectric_constant": 29.383, "refractive_index": 2.347, "tauc_gap_ev": 4.101, "bulk_modulus_gpa": 85.545, "shear_modulus_gpa": 43.17, "electronic_dielectric_constant": 5.21, "hse06_gap_between_levels_at_gamma_ev": 4.182, "failures": [], "structure_from_the_learned_potential": {"cubic_cell_side_angstrom": 10.382, "positions_angstrom": {"O": [[5.878, 1.924, 5.553], [7.485, 0.583, 1.071], [6.827, 4.724, 8.933], [9.513, 1.864, 9.882], [3.091, 5.036, 8.335], [5.081, 3.169, 7.821], [8.677, 9.046, 2.268], [5.028, 0.248, 1.378], [3.749, 0.921, 7.452], [7.995, 10.299, 5.37], [9.834, 3.287, 2.087], [3.056, 2.02, 2.928], [1.497, 3.938, 3.631], [0.966, 6.434, 8.839], [8.747, 1.369, 3.175], [0.667, 0.165, 8.97], [8.516, 2.862, 5.132], [4.821, 9.08, 9.523], [8.282, 7.121, 8.566], [0.46, 6.259, 6.386], [2.866, 9.555, 2.331], [2.717, 6.05, 5.589], [7.008, 8.057, 0.18], [2.903, 6.598, 3.185], [9.405, 6.904, 0.799], [9.8, 4.508, 10.222], [5.448, 6.885, 8.624], [7.992, 5.127, 2.299], [4.657, 8.186, 5.083], [8.256, 5.722, 5.627], [7.251, 7.933, 6.528], [3.265, 2.911, 5.705], [1.559, 2.688, 8.646], [9.512, 7.887, 4.996], [4.856, 8.059, 1.786], [2.876, 0.448, 10.21], [1.609, 0.353, 6.539], [9.414, 9.045, 9.961], [0.868, 8.032, 2.697], [5.347, 1.314, 9.635], [5.18, 5.457, 6.308], [0.595, 2.853, 6.023], [0.658, 0.77, 4.117], [5.509, 9.653, 6.877], [3.322, 6.746, 0.266], [6.189, 2.451, 3.026], [1.721, 8.806, 5.055], [1.404, 5.242, 1.343], [4.782, 3.35, 1.132], [7.767, 2.244, 8.088], [4.222, 4.233, 3.461], [9.317, 4.275, 7.811], [9.573, 0.913, 7.046], [1.991, 2.969, 0.706], [10.017, 8.689, 7.361], [6.209, 10.279, 3.727], [7.383, 10.052, 8.511], [7.46, 3.079, 0.703], [6.295, 5.45, 3.856], [5.735, 5.658, 1.006], [0.287, 0.558, 1.326], [7.011, 7.855, 3.763], [3.761, 0.482, 4.714], [9.969, 5.806, 3.481], [1.466, 8.457, 0.419], [2.647, 8.085, 7.637]], "Si": [[4.442, 0.08, 10.235], [8.509, 7.658, 10.075]], "Ti": [[2.645, 3.904, 2.333], [4.36, 2.437, 4.415], [7.289, 1.373, 4.333], [5.896, 1.99, 1.061], [2.414, 0.373, 3.484], [2.226, 2.017, 7.016], [10.251, 9.02, 1.521], [9.085, 0.413, 8.726], [2.176, 6.283, 7.334], [9.282, 2.818, 6.798], [9.101, 6.942, 6.716], [9.806, 5.184, 1.64], [1.332, 1.383, 10.246], [6.475, 8.98, 5.162], [5.06, 7.133, 0.152], [2.732, 7.788, 1.756], [5.13, 4.914, 7.978], [8.199, 3.751, 9.28], [8.882, 1.74, 1.32], [8.095, 6.267, 3.927], [6.44, 8.409, 8.163], [6.16, 4.467, 2.244]], "Zr": [[1.424, 4.578, 9.768], [10.284, 2.66, 3.996], [6.609, 9.237, 2.022], [5.866, 1.345, 7.609], [4.516, 6.203, 4.572], [10.208, 9.78, 5.639], [1.114, 6.882, 4.416], [3.403, 9.567, 6.291], [1.068, 8.562, 8.906]]}}, "structure_relaxed_by_dft": {"cubic_cell_side_angstrom": 10.367, "positions_angstrom": {"O": [[5.867, 1.909, 5.553], [7.468, 0.587, 1.053], [6.814, 4.711, 8.949], [9.502, 1.917, 9.875], [3.111, 5.041, 8.305], [5.076, 3.165, 7.804], [8.652, 9.03, 2.28], [5.008, 0.25, 1.386], [3.736, 0.895, 7.455], [7.995, 10.272, 5.34], [9.825, 3.291, 2.082], [3.05, 2.016, 2.921], [1.508, 3.946, 3.654], [0.977, 6.443, 8.823], [8.74, 1.39, 3.181], [0.638, 0.196, 8.947], [8.488, 2.863, 5.133], [4.802, 9.056, 9.525], [8.281, 7.098, 8.559], [0.471, 6.222, 6.365], [2.841, 9.525, 2.316], [2.747, 6.047, 5.575], [7.004, 8.043, 0.187], [2.914, 6.574, 3.171], [9.43, 6.942, 0.807], [9.813, 4.541, 10.208], [5.445, 6.875, 8.6], [8.001, 5.182, 2.254], [4.639, 8.172, 5.077], [8.244, 5.704, 5.625], [7.265, 7.933, 6.517], [3.247, 2.883, 5.71], [1.564, 2.72, 8.649], [9.489, 7.848, 4.969], [4.818, 8.049, 1.761], [2.84, 0.443, 10.191], [1.596, 0.344, 6.523], [9.394, 9.052, 9.932], [0.857, 7.994, 2.69], [5.317, 1.308, 9.628], [5.218, 5.446, 6.287], [0.578, 2.845, 6.037], [0.657, 0.787, 4.111], [5.504, 9.63, 6.855], [3.304, 6.687, 0.242], [6.155, 2.425, 3.035], [1.712, 8.783, 5.032], [1.415, 5.253, 1.363], [4.776, 3.355, 1.123], [7.753, 2.239, 8.114], [4.211, 4.211, 3.478], [9.275, 4.283, 7.801], [9.525, 0.905, 7.033], [1.985, 2.972, 0.72], [10.023, 8.655, 7.325], [6.199, 10.258, 3.724], [7.361, 10.035, 8.505], [7.441, 3.093, 0.756], [6.322, 5.392, 3.84], [5.724, 5.667, 1.021], [0.258, 0.558, 1.316], [6.952, 7.819, 3.757], [3.756, 0.474, 4.693], [9.963, 5.751, 3.503], [1.462, 8.437, 0.409], [2.651, 8.082, 7.622]], "Si": [[4.406, 0.074, 10.23], [8.506, 7.657, 10.058]], "Ti": [[2.651, 3.898, 2.342], [4.353, 2.429, 4.406], [7.27, 1.381, 4.328], [5.874, 1.983, 1.051], [2.407, 0.371, 3.469], [2.221, 2.002, 7.022], [10.226, 8.967, 1.521], [9.05, 0.446, 8.728], [2.18, 6.278, 7.305], [9.251, 2.815, 6.794], [9.098, 6.919, 6.72], [9.808, 5.175, 1.638], [1.301, 1.413, 10.235], [6.458, 8.977, 5.153], [5.033, 7.117, 0.137], [2.717, 7.757, 1.744], [5.141, 4.911, 7.959], [8.211, 3.76, 9.287], [8.881, 1.726, 1.336], [8.107, 6.271, 3.933], [6.438, 8.399, 8.133], [6.207, 4.451, 2.211]], "Zr": [[1.479, 4.62, 9.767], [10.279, 2.682, 4.009], [6.586, 9.214, 2.009], [5.847, 1.34, 7.609], [4.548, 6.19, 4.543], [10.182, 9.762, 5.612], [1.128, 6.842, 4.409], [3.387, 9.536, 6.261], [1.078, 8.58, 8.88]]}}, "run_times": ["melt and quench on the learned potential PET-MAD-S 1.6 (with VASP's single points, to correct its pressure), 6 runs (99 to 102 atoms): 3,174 to 4,929 s each on 4 vCPUs (AMD EPYC, Intel Xeon).", "r²SCAN+rVV10 relaxation in VASP, 6 runs (99 to 102 atoms): 316 to 6,006 s each on 16 vCPUs (AMD EPYC).", "r²SCAN response to a field in VASP, 4 runs (99 to 102 atoms): 1,410 to 2,364 s each on 16 vCPUs (AMD EPYC).", "r²SCAN+rVV10 force constants in VASP, 4 runs (99 to 102 atoms): 554 to 983 s each on 16 vCPUs (AMD EPYC).", "r²SCAN+rVV10 elastic constants in VASP, 5 runs (99 to 102 atoms): 1,183 to 3,051 s each on 16 vCPUs (AMD EPYC).", "HSE06 levels in VASP, 4 runs (99 to 102 atoms): 218 to 343 s each on 16 vCPUs (AMD EPYC).", "r²SCAN optical spectrum in VASP, 4 runs (99 to 102 atoms): 580 to 978 s each on 16 vCPUs (AMD EPYC, Intel Xeon).", "r²SCAN response to a field in VASP (again, by damped steps, as the Born charges had missed their sum rule) (102 atoms): 3,653 s on 16 vCPUs (AMD EPYC)."]}